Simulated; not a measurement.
{"formula": "ZrCu5", "space_group": "P6/mmm", "property": "Bader charges", "method": {"name": "r²SCAN, with Bader's analysis of the density", "program": "our DFT code", "known_error": "In our tests on over 100 crystals, our DFT code's and VASP's mean charges of an element differed by 0.01 e in the median, and by about 0.3 e at most, in perchlorates, where our DFT code's match a calculation with all the electrons."}, "notes": ["Sites are numbered by element in the order of the structure's list, and are given only where an element's atoms differ by 0.05 e or more.", "A Bader charge is not an oxidation state: in a salt it's usually smaller, and in an alloy it also counts how the atoms share the space.", "Our own script averages the atoms' charges, and gives any maximum of the density on a bond between two like atoms of a non-metal or metalloid to those atoms.", "Electrons between the atoms, as in an electride, count as an atom's unless the density has a maximum there."], "caution": "The crystal's structure or ground state is in some doubt; see the notes after the results.", "structure": {"cell": {"a": 4.818, "c": 4.063}, "sites": [["Zr", "1a", 0, 0, 0], ["Cu", "2c", "1/3", "2/3", 0], ["Cu", "3g", 0.5, 0, 0.5]], "relaxed_in": "r²SCAN", "starting_structure": "a calculated one from the Alexandria database"}, "values": {"mean_charges_e": {"Zr": 1.66, "Cu": -0.33}, "charges_of_unlike_sites_e": {"Cu1": -0.4, "Cu2": -0.28}, "mean_basin_volumes_Å3": {"Zr": 15.1, "Cu": 13.3}}, "ground_state": {"method": "r²SCAN", "program": "our DFT code", "energy_above_hull_meV_per_atom": 77, "magnetic_order": "none"}, "notes_on_the_results": {"notes": ["The remaining notes are on the crystal's structure and ground state.", "Another structure of this formula, a measured one (COD 1524372) in space group F-43m, lies 76 meV per atom below the crystal."]}, "run_times": {"this_property": ["Our DFT code, r²SCAN single point with Bader charges (6 atoms, 1,200 k-points): 25 s on 4 vCPUs (AMD EPYC)."]}}